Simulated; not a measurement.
{"formula": "Cs2PbCl6", "space_group": "Fm-3m", "property": "electric field gradients and quadrupole couplings", "method": {"name": "r²SCAN+rVV10", "program": "dft", "known_error": "In our tests on 74 crystals, 83 quadrupole couplings of various elements lay typically 10% from the measured ones, and within 25% four times in five, though small ones can be far off."}, "notes": ["The gradients are for atoms at rest. Vzz is the tensor's principal value of largest size. A coupling is the size of eQVzz/h, for the isotope's tabulated quadrupole moment Q (Stone, IAEA, INDC(NDS)-0833, 2021).", "Spin–orbit coupling is left out, which can move the gradients at and beside Pb. In our tests it moved some heavy elements' by next to nothing, and Bi's in Bi₂Se₃ by over half.", "The remaining notes are on the crystal's structure and ground state.", "The gap of a halide in r²SCAN+rVV10 is typically 25 to 35% too narrow, by our tests."], "structure": {"cell": {"a": 10.363}, "sites": [["Cs", "8c", 0.25, 0.25, 0.25], ["Pb", "4a", 0, 0, 0], ["Cl", "24e", 0.2454, 0, 0]], "relaxed_in": "r²SCAN+rVV10", "starting_structure": "a measured one from the Crystallography Open Database"}, "values": {"sites": {"Cs": {"Vzz_1e21_V_per_m2": 0.0}, "Pb": {"Vzz_1e21_V_per_m2": 0.0}, "Cl": {"Vzz_1e21_V_per_m2": 17.8, "asymmetry": 0.0, "Vzz_axis": "along ⟨100⟩ (towards a neighbouring Pb)", "isotope": "35Cl", "quadrupole_coupling_size_MHz": 35.2, "highest_NQR_line_MHz": 17.6}}}, "ground_state": {"method": "r²SCAN+rVV10", "program": "dft", "energy_above_hull_meV_per_atom": 0, "magnetic_order": "none"}, "notes_on_the_results": {"notes": ["Among the atoms of Cl, Vzz lies along 3 different directions.", "By Löwdin's projections, Cl's p orbital along the axis of Vzz holds 1.59 electrons, and the two across it 1.89 each on average. These counts move charge from anions to cations, so they compare only between sites with like neighbours, and to about 0.03 electron. In our tests such counts followed large changes of a gradient, but not always those of about 10%."]}, "run_times": {"this_property": ["r²SCAN+rVV10 single point with electric field gradients (9 atoms, 5×5×5 k-mesh): 9 s on 4 vCPUs (AMD EPYC).", "r²SCAN+rVV10 single point (9 atoms, 5×5×5 k-mesh): 10 s on 4 vCPUs (AMD EPYC).", "Together these used 76 vCPU-seconds."]}}